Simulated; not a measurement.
{"material": "amorphous Si₅₈Mg₄₂ oxynitride with 26% N", "family": "silicate glasses and oxynitrides", "design": {"base": "Si", "second": "Mg", "second_percent": 42, "third": null, "third_percent": 0, "fourth": null, "fourth_percent": 0, "nitrogen": 26}, "nominal_atomic_percent": {"Mg": 17.51, "N": 15.16, "O": 43.14, "Si": 24.18}, "method": "One cell of this glass, which learned potentials quenched from the melt and DFT then relaxed. One cell's values scatter about the glass's. Springs kept the hot anions from pairing. So fast a quench leaves more disorder than a real glass has, and the composition may really crystallise or unmix. VASP then calculated the cells in r²SCAN+rVV10 at one k-point, without spin. A learned potential proposes how the ions follow a strain or a field, and directions in which it slides are pinned. That can leave one cell's modulus a fifth too high. The moduli are Voigt's averages, an upper bound. Neighbours are counted within 1.32 times the cation's usual distance to its three nearest anions, and their means are over the cations. The mean bond length averages each kind of bond's median. The formation energy is from the elements' crystals and molecules, with no correction. The electrons' responses are plain r²SCAN's. The spectrum is of independent electrons on a finer mesh, with the empty bands raised by HSE06's shift. Tauc's line is fitted where α is 30,000 to 200,000 per cm, and no gap is given where it ends well below the cells' lowest transitions. The index is at 633 nm, from ε∞ in a finite field, with that spectrum's dispersion.", "check_against_measurements": {"summary": "Against measurements on dense films and bulk glasses of oxides and oxynitrides, this method's mean error, and its root-mean-square error in a change, were: density 1% low and 5% (45 cases); Young's modulus 18% low and 21% (29 cases); index 1% high and 3% (34 cases); dielectric constant κ 3% low and 37% (76 cases); Tauc gap 13% low and 23% (31 cases, and 1 with no value). Over amorphous materials of all sorts, they were 1% high and 2% for 50 bond lengths, and 1% high and 13% for 53 coordination numbers. No formation energy or thermal conductivity was compared.", "properties": {"density": {"bar": "met", "least_change_taken_as_resolved": "12%"}, "Young's modulus": {"bar": "missed, with an error in a change of 21% (23% among films), against a bar of 11% and 64% for predicting no change", "least_change_taken_as_resolved": "26%"}, "refractive index": {"bar": "missed, with an error in a change of 4.1% among films, against a bar of 3.5% and 19% for predicting no change", "least_change_taken_as_resolved": "7%"}, "dielectric constant κ": {"bar": "missed, with an error in a change of 37% (45% among films), against a bar of 15% and 90% for predicting no change", "least_change_taken_as_resolved": "45%"}, "Tauc gap": {"bar": "missed, with an error in a change of 23%, against a bar of 9% and 39% for predicting no change", "least_change_taken_as_resolved": "26%"}, "mean bond length": {"bar": "missed, with an error in a change of 2.7% among films, against a bar of 2% and 22% for predicting no change", "least_change_taken_as_resolved": "4%"}, "mean coordination number": {"bar": "missed, with an error in a change of 13% (15% among films), against a bar of 10% and 69% for predicting no change", "least_change_taken_as_resolved": "17%"}}}, "atoms_in_the_cell": {"Mg": 18, "N": 16, "O": 44, "Si": 25}, "density_g_per_cm3": 2.787, "youngs_modulus_gpa": 118.797, "mean_coordination": 4.372, "mean_bond_length_angstrom": 1.855, "formation_energy_ev_per_atom": -2.427, "bulk_modulus_gpa": 90.064, "shear_modulus_gpa": 46.399, "failures": [], "structure_from_the_learned_potential": {"cubic_cell_side_angstrom": 10.752, "positions_angstrom": {"Mg": [[2.958, 8.688, 5.303], [9.288, 6.262, 6.352], [7.551, 0.973, 5.604], [3.528, 1.462, 9.613], [8.452, 3.533, 4.16], [8.232, 9.748, 10.063], [7.065, 7.073, 4.123], [4.88, 10.45, 0.628], [10.7, 8.385, 2.306], [1.806, 0.691, 2.214], [6.122, 0.042, 8.169], [5.219, 10.145, 3.57], [5.803, 6.413, 6.66], [1.155, 7.318, 10.255], [0.044, 4.695, 1.319], [1.891, 6.032, 4.741], [9.075, 4.175, 9.832], [5.04, 3.992, 10.428]], "N": [[4.236, 4.58, 3.975], [2.878, 2.201, 3.204], [3.522, 0.475, 7.707], [10.455, 0.059, 7.62], [1.18, 9.635, 5.946], [5.823, 6.111, 2.773], [3.026, 7.276, 3.493], [3.072, 6.317, 9.061], [6.892, 3.567, 9.554], [7.883, 1.869, 0.834], [5.516, 1.084, 2.384], [8.599, 4.875, 7.85], [7.906, 0.842, 8.935], [8.113, 1.376, 3.589], [1.542, 8.6, 8.482], [7.078, 8.936, 8.349]], "O": [[5.97, 4.504, 6.929], [10.253, 3.107, 0.307], [9.337, 9.756, 2.943], [10.435, 1.13, 2.073], [4.255, 9.304, 2.09], [10.242, 8.018, 0.328], [9.715, 8.187, 7.347], [3.294, 3.489, 9.702], [6.359, 6.212, 8.646], [2.455, 6.904, 6.343], [3.945, 10.383, 5.034], [3.915, 2.318, 5.683], [8.423, 7.618, 2.116], [8.221, 10.01, 6.06], [4.785, 3.474, 1.565], [1.631, 9.374, 2.294], [8.491, 5.636, 4.335], [5.837, 0.759, 6.409], [10.173, 4.109, 3.221], [2.813, 7.604, 0.666], [0.015, 6.436, 2.504], [5.074, 7.16, 5.102], [7.592, 7.359, 6.182], [6.832, 9.03, 3.591], [1.283, 1.866, 6.432], [4.682, 5.671, 0.335], [5.171, 8.031, 10.111], [9.143, 5.511, 0.472], [10.047, 0.621, 10.282], [1.687, 4.212, 7.872], [7.342, 9.846, 1.035], [10.482, 3.98, 6.237], [6.821, 3.476, 2.953], [2.055, 4.063, 5.221], [9.831, 2.595, 8.352], [5.575, 1.163, 9.992], [1.157, 5.225, 10.374], [3.28, 1.246, 0.872], [10.505, 0.798, 4.683], [3.915, 8.528, 7.672], [7.82, 7.609, 10.363], [8.301, 2.714, 6.035], [3.427, 10.082, 9.983], [0.029, 6.306, 5.037]], "Si": [[7.019, 1.858, 2.375], [5.486, 4.475, 2.749], [10.035, 5.647, 3.748], [4.487, 6.365, 3.804], [7.06, 1.908, 9.993], [7.84, 9.15, 2.374], [3.103, 9.787, 8.456], [8.944, 7.061, 0.642], [6.916, 4.628, 8.189], [0.536, 0.447, 6.094], [1.242, 3.476, 6.513], [2.696, 7.407, 7.814], [6.566, 7.664, 9.337], [2.948, 8.377, 2.183], [9.197, 3.488, 7.099], [4.007, 6.904, 10.465], [3.313, 3.218, 4.472], [0.321, 9.185, 7.362], [4.103, 2.018, 2.06], [9.556, 0.587, 3.407], [9.574, 1.004, 8.704], [8.081, 8.727, 6.946], [2.299, 4.71, 9.316], [4.229, 0.789, 6.172], [9.624, 1.718, 0.724]]}}, "structure_relaxed_by_dft": {"cubic_cell_side_angstrom": 10.72, "positions_angstrom": {"Mg": [[2.966, 8.647, 5.289], [9.246, 6.246, 6.328], [7.529, 0.966, 5.587], [3.499, 1.449, 9.591], [8.425, 3.513, 4.154], [8.224, 9.729, 10.045], [7.044, 7.056, 4.112], [4.855, 10.422, 0.626], [10.679, 8.36, 2.323], [1.796, 0.689, 2.21], [6.084, 0.05, 8.149], [5.203, 10.119, 3.568], [5.769, 6.426, 6.649], [1.141, 7.314, 10.232], [0.051, 4.679, 1.312], [1.864, 6.024, 4.712], [9.071, 4.17, 9.797], [5.022, 3.97, 10.393]], "N": [[4.226, 4.572, 3.955], [2.862, 2.201, 3.202], [3.517, 0.466, 7.691], [10.451, 0.051, 7.605], [1.186, 9.59, 5.924], [5.812, 6.11, 2.767], [2.998, 7.255, 3.478], [3.093, 6.279, 9.031], [6.868, 3.556, 9.515], [7.869, 1.858, 0.824], [5.498, 1.078, 2.375], [8.574, 4.872, 7.826], [7.882, 0.838, 8.893], [8.091, 1.372, 3.578], [1.548, 8.562, 8.462], [7.056, 8.915, 8.318]], "O": [[5.949, 4.515, 6.89], [10.252, 3.089, 0.293], [9.315, 9.72, 2.944], [10.409, 1.117, 2.062], [4.26, 9.263, 2.088], [10.213, 8.001, 0.346], [9.687, 8.145, 7.34], [3.275, 3.473, 9.674], [6.338, 6.201, 8.626], [2.44, 6.863, 6.323], [3.916, 10.356, 5.013], [3.905, 2.324, 5.676], [8.389, 7.587, 2.13], [8.23, 9.987, 6.035], [4.765, 3.464, 1.556], [1.629, 9.357, 2.285], [8.453, 5.6, 4.328], [5.819, 0.744, 6.379], [10.147, 4.081, 3.212], [2.802, 7.575, 0.664], [0.017, 6.407, 2.488], [5.041, 7.169, 5.088], [7.564, 7.341, 6.154], [6.812, 9.017, 3.604], [1.289, 1.861, 6.41], [4.694, 5.654, 0.344], [5.157, 8.02, 10.09], [9.103, 5.484, 0.479], [10.015, 0.598, 10.248], [1.659, 4.214, 7.846], [7.322, 9.821, 1.038], [10.44, 3.969, 6.197], [6.807, 3.47, 2.935], [2.046, 4.068, 5.202], [9.808, 2.587, 8.327], [5.556, 1.153, 9.963], [1.136, 5.229, 10.33], [3.265, 1.237, 0.873], [10.497, 0.801, 4.66], [3.913, 8.492, 7.643], [7.805, 7.595, 10.337], [8.264, 2.699, 6.026], [3.401, 10.038, 9.969], [0.009, 6.316, 5.016]], "Si": [[7.0, 1.852, 2.361], [5.477, 4.474, 2.729], [9.996, 5.622, 3.735], [4.468, 6.36, 3.788], [7.043, 1.902, 9.954], [7.814, 9.126, 2.382], [3.09, 9.747, 8.438], [8.915, 7.037, 0.657], [6.894, 4.623, 8.16], [0.55, 0.435, 6.071], [1.232, 3.47, 6.484], [2.694, 7.365, 7.789], [6.551, 7.651, 9.314], [2.942, 8.354, 2.176], [9.164, 3.483, 7.078], [4.005, 6.882, 10.439], [3.303, 3.22, 4.463], [0.33, 9.142, 7.337], [4.085, 2.011, 2.062], [9.534, 0.586, 3.399], [9.549, 0.993, 8.666], [8.061, 8.705, 6.924], [2.285, 4.698, 9.284], [4.207, 0.789, 6.155], [9.604, 1.708, 0.716]]}}, "run_times": ["melt and quench on the learned potential PET-MAD-S 1.6, 6 runs (96 to 103 atoms): 4,322 to 7,892 s each on 4 vCPUs (AMD EPYC).", "r²SCAN+rVV10 relaxation in VASP, 6 runs (96 to 103 atoms): 173 to 426 s each on 16 vCPUs (AMD EPYC, Intel Xeon).", "r²SCAN response to a field in VASP, 4 runs (96 to 103 atoms): 540 to 1,153 s each on 16 vCPUs (AMD EPYC, Intel Xeon).", "r²SCAN+rVV10 force constants in VASP, 4 runs (96 to 103 atoms): 315 to 611 s each on 16 vCPUs (AMD EPYC, Intel Xeon).", "r²SCAN+rVV10 elastic constants in VASP, 6 runs (96 to 103 atoms): 496 to 952 s each on 16 vCPUs (AMD EPYC, Intel Xeon).", "HSE06 levels in VASP, 4 runs (96 to 103 atoms): 79 to 124 s each on 16 vCPUs (AMD EPYC, Intel Xeon).", "r²SCAN optical spectrum in VASP, 4 runs (96 to 103 atoms): 239 to 553 s each on 16 vCPUs (AMD EPYC, Intel Xeon)."]}